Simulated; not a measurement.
{"property": "how strain changes a point defect's energies", "host": "WC-type TaN", "formula": "TaN", "defect": "Sc on a site of Ta", "symbol": "Sc_Ta", "method": "Plane-wave PAW DFT, in a supercell of 96 sites with 5×5×4 k-points, Methfessel–Paxton smearing of 0.2 eV and the defect's own symmetry, at 0 K and without vibrations, dispersion or spin–orbit coupling. It started on that site and was rattled and relaxed, and no other site was searched. PBEsol relaxed the atoms to 0.005 eV/Å without strain, and to 0.01 at each strain of the series. r²SCAN and RPBE each moved the atoms again, without strain. Each method has its own lattice and elastic constants, and its cutoff's middle is 510 eV in PBEsol, 570 eV in r²SCAN and 510 eV in RPBE. Each relaxed cell was searched for lower electronic states of that symmetry. A strained one starts from the unstrained structure and magnetic order, so another form may come lower under strain. Dipoles come from the stress less the perfect supercell's, averaged over the defect's own symmetry.", "known_error": "On about 4×4×4 k-points the main method (PBEsol, or RPBE in Fe, Co and Ni) missed 63 measured volumes of solutes and vacancies in elemental metals by just over 25% of their mean size on average, with every clear sign right, which narrowly fails a mark that was set beforehand. It was worst in iron and for both vacancies that were checked, whose contractions came out about twice the measured ones. No compound was checked. The series' departures from straight lines depend on the k-mesh, and are unsure.", "definitions": "Strain and stress are positive in tension. The conventional cell's a lies along x and its b in the plane of x and y, and tensors are listed as xx, yy, zz, yz, xz and xy. The elastic dipole is minus the formation energy's slope in the strain, with the atoms' chemical potentials fixed. The relaxation volume is that energy's slope in the pressure, where 1 Å³ is 6.24 meV/GPa. It's the crystal's change of volume at a fixed number of sites. An atom's listed neighbours are only its nearest, and may leave out bonds that are over about a tenth longer. Under biaxial strain the crystal is a film on the named plane with a free face, and under uniaxial stress a bar along the named direction with free sides, both by linear elasticity.", "notes": ["In this host the slopes under biaxial strain or uniaxial stress may depend on the k-mesh. In three of eight repeats on a finer k-mesh in non-cubic metals, a single defect's slope under biaxial strain or uniaxial stress moved by 12 to 17%, while its volume held."], "host_crystal": {"space_group": "P-6m2", "a_b_c_Å": {"PBEsol": [2.924, 2.924, 2.871], "r²SCAN": [2.936, 2.936, 2.885], "RPBE": [2.964, 2.964, 2.913]}, "volume_per_atom_Å3": {"PBEsol": 10.63, "r²SCAN": 10.77, "RPBE": 11.08}, "bulk_modulus_GPa": {"PBEsol": 359, "r²SCAN": 356, "RPBE": 319}, "elastic_constants_in_PBEsol_GPa": {"C11": 666, "C12": 216, "C13": 156, "C33": 852, "C44": 254, "C66": 225}}, "structure_in_PBEsol": {"point_group_within_0.04_Å": "-6m2", "in_words": "One Sc has 6 N at 2.26 Å, and lies on a site of Ta, which in the perfect crystal has 6 neighbours at a mean 2.22 Å.", "nearest_atoms_Å": ["Sc 0.00 0.00 0.00", "N 0.00 1.72 -1.47", "N 1.49 -0.86 -1.47", "N -1.49 -0.86 -1.47", "N 0.00 1.72 1.47", "N 1.49 -0.86 1.47", "N -1.49 -0.86 1.47"]}, "Bader_charges_and_volumes_in_PBEsol": "Sc +1.49 e and 8.7 Å³; the perfect host's N -1.57 e and 9.6 Å³; the perfect host's Ta +1.57 e and 11.6 Å³", "elastic_dipole_eV": {"PBEsol": [3.2, 3.2, -1.3, 0.0, 0.0, 0.0], "r²SCAN": [4.1, 4.1, -0.3, 0.0, 0.0, 0.0], "RPBE": [3.8, 3.8, 0.0, 0.0, 0.0, 0.0]}, "relaxation_volume_Å3": {"PBEsol": 0.8, "r²SCAN": 1.3, "RPBE": 1.3}, "slopes_of_the_formation_energy": {"meV_per_%_of_biaxial_strain": {"(0 0 1)": {"PBEsol": -68, "r²SCAN": -84, "RPBE": -76}}, "meV_per_%_of_strain_under_uniaxial_stress": {"[1 0 0]": {"PBEsol": -24, "r²SCAN": -30, "RPBE": -27}}}, "agreement_of_the_methods": "Each of the defect's volumes and slopes has 3 methods. Of the 3 that aren't close to zero, they agree on every sign, and their range is a median 20% of the largest size.", "series_in_PBEsol": {"hydrostatic_pressure": {"volume_change_%": [-1.5, 0.0, 1.5], "pressure_GPa": [5.57, 0.0, -5.19], "defect": {"change_in_formation_energy_meV": [24, 0, -31], "mean_distance_from_Sc_to_its_6_nearest_N_Å": [2.243, 2.257, 2.271]}}, "biaxial_strain_on_(0 0 1)": {"strain_%": [-2.0, -1.0, 0.0, 1.0, 2.0], "stress_GPa": [-17.87, -8.59, 0.0, 7.93, 15.24], "volume_change_per_unit_strain": 1.63, "defect": {"change_in_formation_energy_meV": [115, 62, 0, -73, -157], "mean_distance_from_Sc_to_its_6_nearest_N_Å": [2.234, 2.245, 2.257, 2.269, 2.281]}}, "uniaxial_stress_along_[1 0 0]": {"strain_%": [-1.0, 0.0, 1.0], "stress_GPa": [-6.01, 0.0, 5.63], "volume_change_per_unit_strain": 0.58, "defect": {"change_in_formation_energy_meV": [25, 0, -24], "mean_distance_from_Sc_to_its_6_nearest_N_Å": [2.253, 2.257, 2.261]}}}, "run_times": ["PBEsol relaxation, in the DFT code (96 atoms): 96 s on 32 vCPUs (Intel Xeon).", "PBEsol relaxation and search for lower states of the perfect supercell, in the DFT code (96 atoms): 102 s on 32 vCPUs (AMD EPYC).", "PBEsol relaxation and search for lower states, in the DFT code (96 atoms): 455 s on 32 vCPUs (Intel Xeon).", "PBEsol relaxations and searches for lower states under strain of the perfect supercell, in the DFT code, 3 runs (96 atoms): 244 to 500 s each on 32 vCPUs (AMD EPYC).", "PBEsol relaxations and searches for lower states under strain, in the DFT code, 3 runs (96 atoms): 878 to 1,572 s each on 32 vCPUs (AMD EPYC, Intel Xeon).", "r²SCAN relaxation and search for lower states of the perfect supercell, in the DFT code (96 atoms): 177 s on 32 vCPUs (AMD EPYC).", "r²SCAN relaxation and search for lower states, in the DFT code (96 atoms): 654 s on 32 vCPUs (AMD EPYC).", "RPBE relaxation and search for lower states of the perfect supercell, in the DFT code (96 atoms): 99 s on 32 vCPUs (AMD EPYC).", "RPBE relaxation and search for lower states, in the DFT code (96 atoms): 578 s on 32 vCPUs (Intel Xeon)."]}